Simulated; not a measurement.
{"formula": "Na2AcCrH8", "space_group": "P-3m1", "property": "magnetic ground state among collinear orders", "method": {"name": "r²SCAN", "program": "dft", "known_error": "On insulators without a U in our tests, it told rightly whether a magnet has a net moment or is an antiferromagnet in 124 of 135, missed measured ordered moments by 0.4 μB on average, and gave an order to 9 of 22 that really have none."}, "notes": ["The moments are spins alone, and a site's is that within a sphere whose radius is about 0.4 of its atom's shortest bond.", "The values with spin–orbit coupling rest on a further run, with no atom moved and the spins started along c. All the others leave it out.", "The nearest spins form triangles, whose three spins can't all be opposed. So a non-collinear order, which this search leaves out, may be lower."], "caution": "Some of these results are doubtful; see the notes after them.", "structure": {"cell": {"a": 4.892, "c": 6.688}, "sites": [["Na", "2d", "1/3", "2/3", 0.375], ["Ac", "1a", 0, 0, 0], ["Cr", "1b", 0, 0, 0.5], ["H", "2d", "1/3", "2/3", 0.0411], ["H", "6i", 0.1561, 0.8439, 0.6607]], "relaxed_in": "r²SCAN", "starting_structure": "a calculated one from the Alexandria database"}, "values": {"magnetic_order": "antiferromagnetic", "kind_of_order_is_decided_in_this_method": true, "net_moment_μB_per_formula_unit": 0.0, "site_moments_μB": {"Cr": [2.04, -2.04]}, "with_spin_orbit": {"sizes_of_spin_moments_μB": {"Cr": 2.03}}, "without_it_on_the_same_k_points": {"sizes_of_spin_moments_μB": {"Cr": 2.04}}, "list_of_orders": [{"order": "the ground state's order (spins opposed in 2/3 of the Cr–Cr pairs at 4.89 Å and all at 6.69 Å)", "energy_meV_per_magnetic_atom": -7.7}, {"order": "spins opposed in 2/3 of the Cr–Cr pairs at 4.89 Å and none at 6.69 Å", "energy_meV_per_magnetic_atom": -5.8}, {"order": "spins opposed in none of the Cr–Cr pairs at 4.89 Å and all at 6.69 Å", "energy_meV_per_magnetic_atom": -1.8}, {"order": "parallel spins", "energy_meV_per_magnetic_atom": 0}]}, "ground_state": {"method": "r²SCAN", "program": "dft", "energy_above_hull_meV_per_atom": 39}, "notes_on_the_results": {"notes": ["By their coarse meshes of k-points, the list's energies can be several meV off.", "Spins are opposed in 2/3 of the Cr–Cr pairs at 4.89 Å and in all at 6.69 Å. The spins form alternating (011) layers, 3.6 Å apart.", "This is the lowest state found from five collinear starts. The list's distances and energies, per Cr, are from rougher runs with fewer k-points, on the structure relaxed from parallel spins. With the full k-points, and relaxed only where that promised a gain, this state lies 7.7 meV per Cr below parallel spins. Relaxing this order promised next to no gain, so its structure is the one to which the parallel start relaxed. The list leaves out the state without moments, which lies at +2706.", "Without a U, the gap in r²SCAN of a compound with moments on an open d shell can be several times too narrow."]}}